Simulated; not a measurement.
{"formula": "Na2ZnS2", "space_group": "Ibam", "property": "dielectric response", "method": {"name": "r²SCAN perturbation theory, at 0 K", "program": "dft", "known_error": "In our tests against measurements, in r²SCAN, electronic permittivities of main-group and closed-shell compounds were typically 4% too high (65 crystals), and static ones under 20 were 4% off (85, mostly measured at room temperature)."}, "notes": ["The indices and the reflectance, at normal incidence, hold well below the gap and above the vibrations, and the polarisability is by Clausius and Mossotti's relation. A single permittivity is a mean over directions, and the single index and the reflectance follow from the mean electronic permittivity. The principal indices are listed lowest first, and the birefringence is their spread.", "Tensors have x along a and y in the plane of a and b, and a Born tensor is that of the atom at its site's listed position, with a row for each direction of the field.", "The listed frequencies are harmonic, at Γ and transverse, with each degenerate set given once. Stability away from Γ wasn't calculated.", "The remaining notes are on the crystal's structure and ground state.", "The gap in r²SCAN is typically 20 to 30% too narrow, by our tests."], "caution": "Some of these results are doubtful; see the notes after them.", "values": {"static_permittivity": 10.9, "electronic_permittivity": 3.97, "ionic_permittivity": 6.91, "refractive_index": 1.99, "principal_refractive_indices": [1.926, 1.962, 2.087], "birefringence": 0.161, "reflectance_below_the_gap": 0.11, "electronic_polarisability_Å3_per_formula_unit": 12.4, "static_permittivity_tensor": [[8.9, 0, 0], [0, 6.66, 0], [0, 0, 17.1]], "electronic_permittivity_tensor": [[3.85, 0, 0], [0, 3.71, 0], [0, 0, 4.35]], "born_charges_e": [{"site": "Na", "mean": 1.14, "tensor": [[1.19, 0.18, 0], [0.02, 1.13, 0], [0, 0, 1.12]]}, {"site": "Zn", "mean": 1.71, "tensor": [[1.48, 0, 0], [0, 1.31, 0], [0, 0, 2.35]]}, {"site": "S", "mean": -2.0, "tensor": [[-1.93, -0.44, 0], [-0.5, -1.78, 0], [0, 0, -2.29]]}], "infrared_active_frequencies_cm-1": [87, 119, 140, 167, 167, 203, 210, 211, 272, 277], "permittivity_that_each_adds": [2.9, 0.02, 0.03, 0.01, 1.32, 0.48, 0.01, 1.34, 0.47, 0.34], "other_optical_frequencies_cm-1": [78, 96, 121, 122, 130, 141, 145, 147, 155, 160, 202, 213, 230, 242, 261, 317, 320], "highest_polar_longitudinal_frequency_cm-1": 333}, "structure": {"cell": {"a": 6.377, "b": 11.155, "c": 5.863}, "sites": [["Na", "8j", 0.1532, 0.3578, 0], ["Zn", "4a", 0, 0, 0.25], ["S", "8j", 0.2136, 0.1116, 0]], "relaxed_in": "r²SCAN", "starting_structure": "a calculated one from the Materials Project"}, "ground_state": {"method": "r²SCAN", "program": "dft", "energy_above_hull_meV_per_atom": 10, "magnetic_order": "none"}, "notes_on_the_results": {"notes": ["The k-mesh may be coarse for the vibrations. It wasn't refined further, since a small error in their forces would change the static permittivity by under 4%.", "Of the 6.91 that the ions add to the mean permittivity, 2.90 comes from the vibration at 87 cm⁻¹ (kinetic energy 74% Na, 14% Zn and 12% S), 1.34 from that at 211 cm⁻¹ (51% S and 49% Zn) and 1.32 from that at 167 cm⁻¹ (65% Na and 33% S). The polar vibrations' mean frequency, weighted by what each adds and taken over inverse squares, is 119 cm⁻¹.", "The lowest optical vibration's kinetic energy is 83% Na and 15% Zn, and the highest one's 73% S and 26% Zn.", "The structure's symmetry forbids piezoelectricity."]}, "run_times": {"this_property": ["r²SCAN DFPT Γ-point phonons, permittivity and Born charges with their ground state (10 atoms, 48 k-points, further k-points of its own for the field's response): 57 s on 4 vCPUs (Intel Xeon 6975P-C)."]}}